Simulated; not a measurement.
{"formula": "K9Fe2O7", "space_group": "P2_13", "property": "a calculation that gave no result", "of": {"calculation": "magnetocrystalline anisotropy", "settings": {"functional": "r2SCAN", "self-consistent": false}}, "method": {"name": "magnetocrystalline anisotropy, for the crystal as relaxed in r²SCAN+U (U = 2.5 eV on Fe)", "program": "dft"}, "notes": ["The remaining notes are on the crystal's structure and ground state.", "In our tests on oxides, the gap in r²SCAN with a U missed measured ones by 0.5 eV on average, and was about as often too wide as too narrow.", "r²SCAN+U can choose the wrong magnetic order, or give one to a crystal that really has none."], "caution": "The crystal's structure or ground state is in some doubt; see the notes after the results.", "structure": {"cell": {"a": 10.942}, "sites": [["K", "4a", 0.0189, 0.0189, 0.0189], ["K", "4a", 0.1823, 0.1823, 0.1823], ["K", "4a", 0.8511, 0.8511, 0.8511], ["K", "12b", 0.0296, 0.788, 0.5837], ["K", "12b", 0.0359, 0.7458, 0.089], ["Fe", "4a", 0.3476, 0.3476, 0.3476], ["Fe", "4a", 0.6775, 0.6775, 0.6775], ["O", "4a", 0.4496, 0.4496, 0.4496], ["O", "12b", 0.0651, 0.6925, 0.3327], ["O", "12b", 0.0921, 0.8169, 0.8451]], "relaxed_in": "r²SCAN+U (U = 2.5 eV on Fe)", "starting_structure": "a calculated one from the Materials Project"}, "ground_state": {"method": "r²SCAN+U", "program": "dft", "energy_above_hull_meV_per_atom": 0, "magnetic_order": "ferromagnetic", "kind_of_order_is_decided_in_this_method": false}, "notes_on_the_results": {"notes": ["No orbital moments are given, since the spins' response to spin–orbit coupling comes out unstable. By its cubic symmetry the crystal has no anisotropy of second order. An unstable response may be the method's fault, or the calculated collinear order may be no minimum.", "The remaining notes are on the crystal's structure and ground state.", "The magnetic order is undecided, since the lowest states are too close to rank with confidence.", "The gap depends on the order: in r²SCAN+U and on the same k-points, another state, with opposed spins and no net moment, has a gap that is 0.18 eV wider."]}, "run_times": {"this_calculation": ["r²SCAN single point with force-theorem magnetic anisotropy, stopped by an error, 3 runs (72 atoms, 3×3×3 k-mesh, spin-polarised): 7.5 to 19 min each on 16 vCPUs, summing to 40 min."]}}